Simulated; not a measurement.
{"formula": "Sb3Se4", "space_group": "C2/m", "property": "Mössbauer parameters", "of": {"nucleus": "121Sb"}, "method": {"name": "r²SCAN+rVV10", "program": "dft", "known_error": "In our tests its isomer shifts missed 16 measured ones by 0.5 mm/s on average, and its quadrupole couplings missed 83 measured ones of various elements, three of them Sb's, by 10% in the median."}, "notes": ["The parameters are for atoms at rest. Velocities are for the γ ray of 37.13 keV. The coupling is eQVzz, for the ground level's tabulated quadrupole moment Q of −543 mb (Stone, IAEA, INDC(NDS)-0833, 2021). A site's number counts its element's sites in the structure's order.", "The isomer shift is against InSb, from the density at the nucleus by a straight line that is fitted to the measured shifts of 16 sites. In our tests that line put InSb itself at +0.47 mm/s, and not at zero. How well it ranks similar crystals hasn't been tested.", "Spin–orbit coupling is left out, which can move the gradients at and beside Sb. In our tests it moved some heavy elements' by next to nothing, and Bi's in Bi₂Se₃ by over half."], "values": {"sites": {"Sb1": {"isomer_shift_mm_per_s": -6.54, "quadrupole_coupling_mm_per_s": 13.63, "Vzz_1e21_V_per_m2": -31.1, "asymmetry": 0.1, "Vzz_axis": "towards a neighbouring Se"}, "Sb2": {"isomer_shift_mm_per_s": -6.04, "quadrupole_coupling_mm_per_s": -2.44, "Vzz_1e21_V_per_m2": 5.56, "asymmetry": 0.04, "Vzz_axis": "along b"}}, "mean_isomer_shift_mm_per_s": -6.2}, "structure": {"cell": {"a": 7.668, "b": 3.958, "c": 12.992, "beta": 101.18}, "sites": [["Sb", "2a", 0, 0, 0], ["Sb", "4i", 0.4705, 0, 0.2779], ["Se", "4i", 0.1463, 0, 0.3917], ["Se", "4i", 0.2938, 0, 0.8706]], "relaxed_in": "r²SCAN+rVV10", "starting_structure": "a calculated one from the Alexandria database"}, "ground_state": {"method": "r²SCAN+rVV10", "program": "dft", "energy_above_hull_meV_per_atom": 95, "magnetic_order": "none"}, "notes_on_the_results": {"notes": ["By Löwdin's projections, Sb1's valence shell holds 1.93 s and 2.66 p electrons, of which the p orbital along the axis of Vzz holds 1.09 electrons, and the two across it 0.79 each on average; Sb2's valence shell holds 1.90 s and 2.58 p electrons, of which the p orbital along the axis of Vzz holds 0.81 electrons, and the two across it 0.89 each on average. These counts move charge from anions to cations, so they compare only between sites with like neighbours, and to about 0.03 electron. In our tests such counts followed large changes of a gradient, but not always those of about 10%. In a few test crystals an s electron was worth about −19 mm/s of shift, and a p electron +1."]}, "run_times": {"this_property": ["r²SCAN+rVV10 single point with electric field gradients, 2 runs (7 atoms): 17 s (1,024 k-points) and 28 s (2,178 k-points) on 16 vCPUs (AMD EPYC).", "r²SCAN+rVV10 single point (7 atoms, 507 k-points): 16 s on 16 vCPUs (AMD EPYC).", "Together these used 16 vCPU-minutes."]}}